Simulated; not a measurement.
{"formula": "HfZr2Ni2Pd2Sb4", "space_group": "Pm", "property": "electric field gradients and quadrupole couplings", "method": {"name": "r²SCAN", "program": "our DFT code", "known_error": "In our tests on 74 crystals, 83 quadrupole couplings of various elements lay typically 10% from the measured ones, and within 25% four times in five, though small ones can be far off."}, "notes": ["The gradients are for atoms at rest. Vzz is the tensor's principal value of largest size. A coupling is the size of eQVzz/h, for the isotope's tabulated quadrupole moment Q (Stone, IAEA, INDC(NDS)-0833, 2021). A site's number counts its element's sites in the structure's order.", "Spin–orbit coupling is left out, which can move the gradients at and beside Hf and Sb. In our tests it moved some heavy elements' by next to nothing, and Bi's in Bi₂Se₃ by over half."], "caution": "Some of these results are doubtful; see the notes after them.", "values": {"sites": {"Hf": {"Vzz_1e21_V_per_m2": -13.1, "asymmetry": 0.88, "isotope": "177Hf", "quadrupole_coupling_size_MHz": 1066, "highest_NQR_line_MHz": 209}, "Zr1": {"Vzz_1e21_V_per_m2": -1.99, "asymmetry": 0.61, "isotope": "91Zr", "quadrupole_coupling_size_MHz": 8.49, "highest_NQR_line_MHz": 2.4}, "Zr2": {"Vzz_1e21_V_per_m2": 3.29, "asymmetry": 0.89, "isotope": "91Zr", "quadrupole_coupling_size_MHz": 14.0, "highest_NQR_line_MHz": 3.77}, "Ni1": {"Vzz_1e21_V_per_m2": 3.33, "asymmetry": 0.26, "isotope": "61Ni", "quadrupole_coupling_size_MHz": 13.0, "highest_NQR_line_MHz": 6.59}, "Ni2": {"Vzz_1e21_V_per_m2": -1.88, "asymmetry": 0.41, "isotope": "61Ni", "quadrupole_coupling_size_MHz": 7.36, "highest_NQR_line_MHz": 3.78}, "Pd1": {"Vzz_1e21_V_per_m2": 3.34, "asymmetry": 0.56, "isotope": "105Pd", "quadrupole_coupling_size_MHz": 53.2, "highest_NQR_line_MHz": 15.1}, "Pd2": {"Vzz_1e21_V_per_m2": -3.49, "asymmetry": 0.44, "isotope": "105Pd", "quadrupole_coupling_size_MHz": 55.7, "highest_NQR_line_MHz": 16.1}, "Sb1": {"Vzz_1e21_V_per_m2": 18.4, "asymmetry": 0.04, "Vzz_axis": "towards a neighbouring Pd", "isotope": "121Sb", "quadrupole_coupling_size_MHz": 242, "highest_NQR_line_MHz": 72.4}, "Sb2": {"Vzz_1e21_V_per_m2": 9.93, "asymmetry": 0.28, "Vzz_axis": "at 21° to its shortest bond (to Ni)", "isotope": "121Sb", "quadrupole_coupling_size_MHz": 130, "highest_NQR_line_MHz": 38.5}, "Sb3": {"Vzz_1e21_V_per_m2": -4.22, "asymmetry": 0.55, "Vzz_axis": "along b", "isotope": "121Sb", "quadrupole_coupling_size_MHz": 55.4, "highest_NQR_line_MHz": 15.8}, "Sb4": {"Vzz_1e21_V_per_m2": -20.1, "asymmetry": 0.59, "Vzz_axis": "towards a neighbouring Zr", "isotope": "121Sb", "quadrupole_coupling_size_MHz": 264, "highest_NQR_line_MHz": 74.7}}}, "structure": {"cell": {"a": 6.906, "b": 4.136, "c": 7.675, "beta": 90.12}, "sites": [["Hf", "1a", 0, 0, 0], ["Zr", "1b", 0.0639, 0.5, 0.5877], ["Zr", "1b", 0.5406, 0.5, 0.4967], ["Ni", "1a", 0.9191, 0, 0.3491], ["Ni", "1b", 0.1368, 0.5, 0.2335], ["Pd", "1a", 0.3651, 0, 0.7233], ["Pd", "1b", 0.6812, 0.5, 0.8631], ["Sb", "1a", 0.2864, 0, 0.3673], ["Sb", "1a", 0.7799, 0, 0.6642], ["Sb", "1b", 0.2883, 0.5, 0.929], ["Sb", "1b", 0.7659, 0.5, 0.194]], "relaxed_in": "r²SCAN", "starting_structure": "a calculated one from the Open Quantum Materials Database"}, "ground_state": {"method": "r²SCAN", "program": "our DFT code", "energy_above_hull_meV_per_atom": 121, "magnetic_order": "none"}, "notes_on_the_results": {"notes": ["By Löwdin's projections, Sb1's p orbital along the axis of Vzz holds 1.15 electrons, and the two across it 1.27 each on average; Sb2's p orbital along the axis of Vzz holds 1.24 electrons, and the two across it 1.28 each on average; Sb4's p orbital along the axis of Vzz holds 1.31 electrons, and the two across it 1.19 each on average. These counts move charge from anions to cations, so they compare only between sites with like neighbours, and to about 0.03 electron. In our tests an imbalance of under 0.2 electron followed the gradient poorly.", "The gradient at Pd1 and Pd2 is what is left of large parts that cancel. In our repeats of gradients over 0.3 × 10²¹ V/m² that passed our other checks, our DFT code's and VASP's sizes differed by over a quarter at 3 of 36 sites of Pd and 12 of 55 of Pt.", "The gradient at Ni1 and Ni2 is less sure than the known error says. In our repeats of gradients over 0.3 × 10²¹ V/m² that passed our other checks, our DFT code's and VASP's sizes differed by over a quarter at 17 of 48 sites of Ni and 12 of 44 of Ir, against 4% of all others.", "At Hf, Zr1, Zr2, Ni1, Ni2, Pd1 and Pd2, a coarser mesh of k-points may change the gradient by up to a quarter, or by 0.04 × 10²¹ V/m² where it is small.", "Where the asymmetry is near 1, Vzz's sign and axis say little."]}, "run_times": {"this_property": ["Our DFT code, r²SCAN single point with electric field gradients, 2 runs (11 atoms): 30 s (384 k-points) and 49 s (840 k-points) on 16 vCPUs (AMD EPYC).", "Our DFT code, r²SCAN single point (11 atoms, 384 k-points): 48 s on 16 vCPUs (AMD EPYC).", "Together these used 34 vCPU-minutes."]}}